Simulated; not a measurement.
{"formula": "Sr2CuWO6", "space_group": "C2/m", "property": "refractive index and optical absorption", "method": {"name": "r²SCAN by independent particles, moved to HSE06's gap, without excitons, local fields, phonons or spin–orbit coupling", "program": "dft", "known_error": "We have no test on magnets, and in our tests on 54 other crystals with direct gaps over 1.2 eV, it missed the refractive index measured below the gap by 3% on average."}, "notes": ["The onsets share the error of HSE06's gap. In our tests on nine magnetic oxides of copper, HSE06's gap was always wider than the measured one, by 1.4 eV on average.", "The remaining notes are on the crystal's structure and ground state.", "r²SCAN can choose the wrong magnetic order, or give one to a crystal that really has none."], "caution": "Some of these results are doubtful; see the notes after them.", "values": {"refractive_index_at_long_wavelengths": 2.08, "electronic_permittivity": 4.33, "refractive_index_at_589_nm": 2.14, "refractive_index_at_589_nm_by_polarisation": {"nearly perpendicular to the bc plane": 2.03, "along b": 2.18, "at 3° from c": 2.2}, "birefringence_at_long_wavelengths": 0.135, "birefringence_at_589_nm": 0.165, "abbe_number": 26, "onset_of_direct_absorption_at_1_per_μm_eV": 3.9, "onset_above_band_gap_eV": 0.04, "onset_of_direct_absorption_at_10_per_μm_eV": 4.45, "direct_absorption_at_589_nm_per_μm": 0, "efficiency_of_an_ideal_solar_cell_0.5_μm_thick_by_direct_absorption_percent": 0.1}, "structure": {"cell": {"a": 10.057, "b": 5.43, "c": 5.466, "beta": 122.98}, "sites": [["Sr", "4i", 0.2503, 0, 0.7395], ["Cu", "2a", 0, 0, 0], ["W", "2d", 0, 0.5, 0.5], ["O", "4i", 0.2774, 0, 0.2181], ["O", "8j", 0.0315, 0.2517, 0.2853]], "relaxed_in": "r²SCAN", "starting_structure": "a calculated one from the Alexandria database"}, "ground_state": {"method": "r²SCAN", "program": "dft", "energy_above_hull_meV_per_atom": 27, "magnetic_order": "antiferromagnetic"}, "notes_on_the_results": {"notes": ["Every transition is moved up by 2.59 eV, which makes the least direct gap 3.89 eV, as in HSE06. The band gap in HSE06 is 3.85 eV, and without phonons nothing is absorbed between the two.", "The transition across r²SCAN's least direct gap is weak: its Kane energy 2|p|²/m is 0.02 eV, as a mean over polarisations. No transition at that point up to 3.0 eV higher has a mean Kane energy of 1 eV.", "The polarisations' onsets lie close together: their spread, from where one reaches 1 per μm to where all do, is 0.01 eV.", "Up to 11 eV, the mean ε₂, smoothed by 0.1 eV, has 5 peaks, of which the lowest in energy and the most prominent are 0.59 at 4.0 eV, 4.8 at 4.6 eV, 1.5 at 5.6 eV and 8.0 at 7.8 eV.", "The shift exceeds the gap that it corrects, so the strength of the absorption near the edge is uncertain. Where that absorption is strong, the index is uncertain too, even at long wavelengths. In a magnet one shift for all transitions is crude, and those within an ion's own shell, which colour many such crystals, are missing. If p, d or f levels of W form a band edge, spin–orbit coupling mixes them, which can brighten a weak or forbidden transition, though not one that parity forbids.", "The remaining notes are on the crystal's structure and ground state.", "Without a U, the gap in r²SCAN of a compound with moments on an open d shell can be several times too narrow."]}, "run_times": {"this_property": ["HSE06 single point with band energies (20 atoms, 30 k-points, bands at 8 k-points, spin-polarised): 81 s on 16 vCPUs (Intel Xeon).", "r²SCAN single point with independent-particle optics (20 atoms, 192 k-points, 175 bands, k·p interpolation between the k-points, spin-polarised): 2.5 min on 16 vCPUs (Intel Xeon).", "r²SCAN single point with independent-particle optics (20 atoms, 192 k-points, 1 k-point for the optics, 56 empty bands, spin-polarised): 64 s on 16 vCPUs (Intel Xeon).", "Together these used 79 vCPU-minutes."]}}